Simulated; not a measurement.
{"material": "amorphous SiO₂/largely crystalline HfO₂ with an oxide layer of 75% Be and 25% Mg", "family": "dipole layers between amorphous silica and largely crystalline hafnia", "design": {"dopant": "Be", "codopant": "Mg", "share": 25}, "added_cations_1e14_per_cm2": {"Be": 5.44, "Mg": 1.81}, "method": "Learned potentials made this structure. NEP89 quenched the two films, and PET-MAD relaxed them, and then, with every mass set to 25 u, melted the middle of the stack at 5000 K, held it at 3200 K for 4.5 ps, cooled it to 1400 K in 9 ps and then to 100 K, and relaxed it. r²SCAN at 500 eV (PAW, Γ point, dipole correction) then relaxed it for up to 12 steps, towards 0.12 eV/Å. Atoms tagged 0 stayed where the potentials put them, and those tagged 2 moved as one body. The undoped stacks' and crystalline oxides' values were calculated beforehand in the DFT code, with the same PAW files. A threshold shift is the vacuum step of a blank, which is the same stack with a layer of HfO₂, less this stack's.", "check_against_measurements": "This method missed its check: for six elements, differences between mean shifts were 0.32 V off, where 0.25 was allowed and predicting no change gives 0.44. That supports a large change's direction, and not its size. The other quantities are unchecked. No measured shift was compared for Be.", "limits": "There is no silicon channel, gate metal or fixed charge, and the layer was put at the interface by hand. The potentials have no explicit long-range electrostatics. PET-MAD's energies favour large dipoles more than r²SCAN's do, so it probably exaggerates differences between layers. The slab's free faces can set its gap. The melt's height is fixed by an assumed volume for each oxide, which the added thickness mostly repeats.", "note": "This is one small glass. Its step scatters from glass to glass by 0.6 to 1.2 V, depending on the layer, so only the mean of many is a prediction. A state's shares are as the DFT code divides it among the atoms, and another division would give other shares.", "zero_of_the_shifts": "The blank only adds HfO₂ to HfO₂, which should shift nothing, yet its vacuum step lies 0.26 ± 0.05 V from that of the stack with no layer, for an unknown cause. So the zero of these shifts is unsure by about that much, and those from the blank were mostly more negative than the measured ones.", "threshold_shift_of_all_cells_V": {"mean": 0.016, "standard_error": 0.08, "cells": 127, "mean_from_the_stack_with_no_layer": 0.277}, "r2SCAN": {"vacuum_step_hafnia_less_silica_eV": -2.582, "slab_gap_eV": 3.692, "highest_filled_state_shares": {"Si": 0.04, "O": 0.95, "Hf": 0.0, "Be": 0.02, "Mg": 0.0}, "lowest_empty_state_shares": {"Si": 0.0, "O": 0.4, "Hf": 0.6, "Be": 0.0, "Mg": 0.0}, "threshold_shift_V": 1.186, "largest_force_left_eV_per_angstrom": 0.055, "dopants": {"Be": {"effective_coordination_number": 3.3, "oxygen_bond_angstrom": 1.591, "share_of_its_oxygens_on_Si": 0.71, "share_of_its_oxygens_on_Hf": 0.47}, "Mg": {"effective_coordination_number": 5.32, "oxygen_bond_angstrom": 2.065, "share_of_its_oxygens_on_Si": 0.36, "share_of_its_oxygens_on_Hf": 0.64}}, "Si_O_Si_bridges": 40, "oxygens_on_one_Si": 17, "O_O_bonds": 0}, "structure_from_the_learned_potentials": {"cell_angstrom": [10.5, 10.5, 28.0], "elements": "Si O O Si O O O O O O O O O O Si O O O O Si O Si O Si O O O Si O O Si O Si Si O O O O O Si O O Si Si Si Si Si O O O O O O Si Si O O O Si Si Si Si O O O O O O Si Si O O O O Hf O O Hf Hf O O Hf O O O O O Hf Hf O O Hf Hf O O Hf O O O O O Hf O O O Hf Hf Hf O O Hf O O O Hf O O O O O O O O Hf O Hf Hf Hf Hf O O O O O O O O Hf Hf Hf Hf O O O Be Be O Be Mg O O O Be O O Mg Be O Be O", "tags": "1001111100110100100000001010110110011001000101000001100100111100111110012212212222211111122211212111212122211212122211221122112121112212122211111111111111111111", "positions_angstrom": [[5.554, 5.411, 10.118], [6.033, 1.217, 6.502], [3.886, 8.082, 8.818], [3.263, 4.647, 12.107], [0.477, 1.902, 11.86], [0.566, 6.719, 11.957], [10.498, 0.704, 9.5], [6.833, 4.53, 10.602], [4.447, 2.524, 8.229], [1.002, 2.716, 5.466], [3.626, 3.492, 13.206], [7.775, 2.396, 11.662], [8.086, 0.843, 8.188], [1.501, 7.962, 10.009], [3.244, 1.565, 8.759], [6.092, 9.52, 8.034], [1.547, 4.291, 11.962], [9.304, 9.105, 8.237], [6.905, 5.936, 6.231], [1.547, 9.244, 6.069], [5.449, 5.414, 8.481], [9.769, 4.477, 8.698], [0.288, 3.91, 7.598], [2.596, 6.413, 6.192], [8.396, 0.293, 13.069], [10.462, 9.365, 5.79], [8.274, 10.157, 10.456], [6.982, 0.121, 7.205], [3.232, 6.088, 12.787], [4.178, 4.69, 10.771], [2.14, 1.703, 6.08], [9.33, 4.594, 11.827], [4.898, 8.775, 15.828], [4.805, 9.402, 9.006], [7.857, 9.764, 6.136], [8.926, 3.387, 9.529], [2.089, 8.566, 12.847], [8.753, 5.523, 8.008], [1.642, 5.239, 5.594], [0.931, 1.39, 15.348], [5.622, 3.816, 6.33], [9.032, 7.354, 6.173], [8.516, 5.862, 6.444], [7.539, 1.69, 13.095], [4.952, 2.414, 6.678], [1.082, 1.042, 10.667], [9.152, 8.893, 6.602], [4.192, 6.049, 6.173], [2.104, 0.169, 5.528], [2.278, 7.878, 5.487], [9.487, 4.816, 5.583], [2.474, 1.797, 10.161], [1.609, 10.129, 11.289], [5.515, 5.344, 6.845], [2.284, 7.912, 8.57], [5.258, 9.449, 10.587], [2.138, 6.531, 7.747], [2.01, 1.713, 7.716], [9.098, 10.476, 9.121], [0.96, 8.324, 11.558], [0.252, 5.283, 11.376], [8.194, 3.75, 10.942], [3.814, 0.082, 8.596], [1.738, 9.137, 7.673], [0.243, 5.24, 9.767], [9.938, 8.898, 11.929], [5.793, 6.864, 10.671], [10.14, 1.726, 16.312], [8.469, 9.587, 11.965], [0.465, 4.179, 6.008], [3.65, 2.209, 5.731], [3.64, 7.9, 16.48], [7.349, 10.022, 22.468], [2.102, 3.011, 22.485], [7.595, 8.224, 18.159], [2.102, 10.016, 22.473], [4.545, 6.508, 22.534], [2.501, 8.123, 18.408], [5.974, 3.011, 20.994], [9.789, 3.015, 22.531], [7.349, 3.019, 22.462], [0.729, 10.017, 21.002], [9.791, 6.518, 22.525], [3.953, 5.664, 15.249], [4.817, 10.293, 16.322], [6.267, 3.007, 18.957], [4.241, 1.513, 17.831], [2.999, 3.916, 15.308], [8.642, 3.041, 16.055], [2.101, 6.518, 22.484], [4.545, 3.006, 22.529], [0.731, 3.018, 21.011], [2.221, 4.724, 18.402], [0.863, 10.243, 18.679], [10.114, 4.766, 20.716], [2.81, 7.259, 14.285], [2.138, 8.264, 20.522], [7.072, 1.888, 16.622], [6.173, 10.115, 18.79], [2.225, 1.355, 16.387], [7.386, 8.266, 20.517], [10.478, 6.446, 16.709], [10.112, 8.267, 20.71], [9.093, 8.145, 16.554], [2.141, 4.769, 20.529], [8.644, 8.266, 22.099], [3.393, 1.259, 22.107], [7.585, 1.372, 18.478], [3.554, 6.392, 18.558], [7.387, 4.774, 20.513], [2.338, 1.149, 18.489], [4.544, 10.009, 22.532], [1.427, 4.667, 16.569], [9.79, 10.016, 22.525], [8.64, 1.266, 22.096], [7.384, 1.267, 20.51], [8.748, 3.055, 18.275], [6.23, 6.532, 18.787], [10.113, 1.27, 20.712], [4.858, 1.26, 20.71], [0.599, 10.344, 15.065], [6.14, 7.964, 16.585], [4.863, 4.762, 20.719], [3.393, 8.258, 22.107], [4.315, 2.338, 15.285], [4.947, 6.094, 17.103], [8.641, 4.766, 22.099], [10.261, 9.752, 16.872], [5.975, 10.012, 20.999], [0.974, 6.362, 18.696], [8.64, 10.114, 18.107], [4.653, 8.566, 14.252], [2.137, 1.271, 20.522], [4.861, 8.26, 20.716], [9.094, 4.961, 16.48], [7.351, 6.518, 22.478], [3.567, 0.52, 13.139], [0.732, 6.517, 21.007], [5.98, 6.512, 21.004], [3.396, 4.76, 22.112], [7.749, 4.873, 18.423], [3.48, 9.829, 18.61], [8.766, 6.616, 18.5], [1.398, 2.937, 18.878], [3.93, 1.153, 16.235], [6.166, 8.231, 11.065], [3.856, 4.172, 17.283], [1.127, 2.876, 12.753], [5.306, 9.975, 12.73], [5.957, 1.329, 13.275], [1.292, 2.64, 14.336], [1.08, 8.29, 17.064], [4.413, 1.812, 13.628], [1.08, 6.717, 15.039], [6.451, 4.734, 16.865], [5.433, 2.968, 17.129], [4.825, 10.491, 18.032], [8.164, 2.7, 14.199], [2.5, 10.102, 12.59], [7.09, 8.75, 12.229]]}, "structure_after_r2SCAN": {"cell_angstrom": [10.5, 10.5, 28.0], "elements": "Si O O Si O O O O O O O O O O Si O O O O Si O Si O Si O O O Si O O Si O Si Si O O O O O Si O O Si Si Si Si Si O O O O O O Si Si O O O Si Si Si Si O O O O O O Si Si O O O O Hf O O Hf Hf O O Hf O O O O O Hf Hf O O Hf Hf O O Hf O O O O O Hf O O O Hf Hf Hf O O Hf O O O Hf O O O O O O O O Hf O Hf Hf Hf Hf O O O O O O O O Hf Hf Hf Hf O O O Be Be O Be Mg O O O Be O O Mg Be O Be O", "tags": "1001111100110100100000001010110110011001000101000001100100111100111110012212212222211111122211212111212122211212122211221122112121112212122211111111111111111111", "positions_angstrom": [[5.56, 5.329, 10.095], [6.033, 1.217, 6.502], [3.886, 8.082, 8.818], [3.287, 4.484, 11.942], [0.412, 1.837, 11.792], [0.608, 6.624, 11.96], [10.52, 0.679, 9.435], [6.859, 4.479, 10.594], [4.447, 2.524, 8.229], [1.002, 2.716, 5.466], [3.69, 3.33, 13.024], [7.812, 2.274, 11.515], [8.086, 0.843, 8.188], [1.487, 7.904, 9.987], [3.244, 1.565, 8.759], [6.092, 9.52, 8.034], [1.566, 4.178, 11.889], [9.304, 9.105, 8.237], [6.905, 5.936, 6.231], [1.547, 9.244, 6.069], [5.449, 5.414, 8.481], [9.769, 4.477, 8.698], [0.288, 3.91, 7.598], [2.596, 6.413, 6.192], [8.439, 0.182, 13.022], [10.462, 9.365, 5.79], [8.315, 10.12, 10.441], [6.982, 0.121, 7.205], [3.307, 5.934, 12.591], [4.193, 4.513, 10.617], [2.14, 1.703, 6.08], [9.35, 4.504, 11.808], [5.076, 8.561, 15.564], [4.805, 9.402, 9.006], [7.857, 9.764, 6.136], [8.945, 3.353, 9.483], [2.168, 8.453, 12.74], [8.753, 5.523, 8.008], [1.642, 5.239, 5.594], [1.112, 1.127, 15.096], [5.622, 3.816, 6.33], [9.032, 7.354, 6.173], [8.516, 5.862, 6.444], [7.593, 1.576, 12.946], [4.952, 2.414, 6.678], [1.075, 0.987, 10.623], [9.152, 8.893, 6.602], [4.192, 6.049, 6.173], [2.104, 0.169, 5.528], [2.278, 7.878, 5.487], [9.487, 4.816, 5.583], [2.473, 1.771, 10.17], [1.593, 10.078, 11.261], [5.515, 5.344, 6.845], [2.284, 7.912, 8.57], [5.291, 9.378, 10.573], [2.138, 6.531, 7.747], [2.01, 1.713, 7.716], [9.106, 10.473, 9.098], [0.974, 8.23, 11.524], [0.264, 5.205, 11.359], [8.215, 3.681, 10.894], [3.814, 0.082, 8.596], [1.738, 9.137, 7.673], [0.244, 5.227, 9.76], [9.958, 8.778, 11.902], [5.713, 6.76, 10.728], [10.314, 1.403, 16.079], [8.505, 9.478, 11.911], [0.465, 4.179, 6.008], [3.65, 2.209, 5.731], [3.802, 7.715, 16.215], [7.59, 9.753, 22.186], [2.342, 2.742, 22.204], [7.802, 7.978, 17.867], [2.342, 9.746, 22.192], [4.785, 6.239, 22.253], [2.683, 7.905, 18.113], [6.214, 2.742, 20.712], [10.029, 2.746, 22.25], [7.589, 2.749, 22.18], [0.969, 9.747, 20.72], [10.031, 6.249, 22.244], [4.126, 5.476, 15.024], [5.015, 10.08, 16.058], [6.472, 2.734, 18.678], [4.432, 1.278, 17.575], [3.155, 3.743, 15.085], [8.862, 2.788, 15.828], [2.342, 6.249, 22.202], [4.785, 2.737, 22.248], [0.971, 2.748, 20.729], [2.447, 4.487, 18.149], [1.096, 9.935, 18.416], [10.354, 4.497, 20.434], [2.947, 7.1, 14.078], [2.378, 7.994, 20.24], [7.288, 1.616, 16.351], [6.376, 9.86, 18.503], [2.406, 1.035, 16.123], [7.626, 7.996, 20.235], [10.666, 6.19, 16.468], [10.353, 7.998, 20.428], [9.258, 7.904, 16.264], [2.381, 4.499, 20.247], [8.884, 7.997, 21.817], [3.634, 0.989, 21.825], [7.79, 1.104, 18.198], [3.758, 6.18, 18.268], [7.628, 4.504, 20.231], [2.541, 0.883, 18.212], [4.785, 9.739, 22.25], [1.6, 4.423, 16.35], [10.031, 9.747, 22.243], [8.881, 0.997, 21.814], [7.625, 0.998, 20.228], [8.951, 2.787, 18.021], [6.456, 6.272, 18.512], [10.353, 1.0, 20.43], [5.098, 0.99, 20.429], [0.777, 10.096, 14.751], [6.308, 7.726, 16.308], [5.103, 4.493, 20.437], [3.634, 7.989, 21.826], [4.459, 2.161, 15.08], [5.154, 5.853, 16.83], [8.881, 4.497, 21.817], [10.436, 9.498, 16.574], [6.216, 9.743, 20.718], [1.189, 6.12, 18.446], [8.859, 9.843, 17.864], [4.794, 8.381, 13.995], [2.378, 1.002, 20.24], [5.102, 7.991, 20.435], [9.287, 4.704, 16.275], [7.591, 6.248, 22.196], [3.624, 0.392, 13.042], [0.972, 6.248, 20.725], [6.22, 6.243, 20.723], [3.637, 4.49, 21.83], [7.963, 4.634, 18.136], [3.702, 9.58, 18.352], [8.982, 6.382, 18.229], [1.63, 2.679, 18.607], [4.096, 0.926, 15.978], [6.174, 8.119, 11.031], [4.065, 3.943, 17.036], [1.133, 2.78, 12.648], [5.353, 9.874, 12.584], [6.015, 1.22, 13.101], [1.408, 2.463, 14.185], [1.247, 8.037, 16.77], [4.493, 1.676, 13.451], [1.256, 6.417, 14.802], [6.648, 4.48, 16.596], [5.638, 2.717, 16.844], [5.02, 10.255, 17.758], [8.241, 2.612, 14.009], [2.547, 9.994, 12.495], [7.142, 8.628, 12.152]]}, "run_times": ["melt and quench of 2 cells with the learned potential PET-MAD, 64 runs (160 atoms): 1,995 to 9,053 s each on 4 vCPUs (AMD EPYC, Intel Xeon).", "r²SCAN relaxation, 128 runs (160 atoms): 138 to 1,126 s each on 16 vCPUs (AMD EPYC, Intel Xeon).", "HSE06 single point, 4 runs (160 atoms): 583 to 738 s each on 16 vCPUs (Intel Xeon)."]}